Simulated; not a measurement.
{"formula": "NaCuPS4", "space_group": "I4/mcm", "property": "Bader charges", "method": {"name": "r²SCAN, with Bader's analysis of the density", "program": "our DFT code", "known_error": "In our tests on over 100 crystals, our DFT code's and VASP's mean charges of an element differed by 0.01 e in the median, and by about 0.3 e at most, in perchlorates, where our DFT code's match a calculation with all the electrons."}, "notes": ["A Bader charge is not an oxidation state: in a salt it's usually smaller, and in an alloy it also counts how the atoms share the space.", "Our own script averages the atoms' charges, and gives any maximum of the density on a bond between two like atoms of a non-metal or metalloid to those atoms.", "The remaining notes are on the crystal's structure and ground state.", "r²SCAN can choose the wrong magnetic order, or give one to a crystal that really has none."], "caution": "The crystal's structure or ground state is in some doubt; see the notes after the results.", "values": {"mean_charges_e": {"Na": 0.89, "Cu": 0.71, "P": 1.55, "S": -0.79}, "mean_basin_volumes_Å3": {"Na": 10.3, "Cu": 15.5, "P": 10.0, "S": 30.2}}, "structure": {"cell": {"a": 7.357, "c": 12.062}, "sites": [["Na", "4a", 0, 0, 0.25], ["Cu", "4d", 0, 0.5, 0], ["P", "4b", 0, 0.5, 0.25], ["S", "16l", 0.1507, 0.6507, 0.1404]], "relaxed_in": "r²SCAN", "starting_structure": "a calculated one, made by putting other elements into a structure from the Materials Project or the Crystallography Open Database and relaxing it with the learned potential PET-OMat"}, "ground_state": {"method": "r²SCAN", "program": "our DFT code", "energy_above_hull_meV_per_atom": 9, "magnetic_order": "antiferromagnetic"}, "notes_on_the_results": {"notes": ["The basins leave out 4% of the cell, where the density is under 0.001 electrons per bohr³.", "The remaining notes are on the crystal's structure and ground state.", "Without a U, the gap in r²SCAN of a compound with moments on an open d shell can be several times too narrow."]}, "run_times": {"this_property": ["Our DFT code, r²SCAN single point with Bader charges (28 atoms, 75 k-points, spin-polarised): 30 s on 16 vCPUs (Intel Xeon)."]}}